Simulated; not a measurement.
{"formula": "Ba4GaON3", "space_group": "Pbca", "property": "band gap", "method": {"name": "HSE06, without phonons or spin–orbit coupling, but for the values that name the coupling", "program": "dft", "known_error": "In our tests on 150 semiconductors to which it gave 1 to 4 eV, HSE06 missed the measured gap by 0.3 eV on average, and was up to about 1 eV too narrow in ionic ones."}, "values": {"band_gap_eV": 2.2, "gap_type": "direct", "valence_top_at": "Γ", "conduction_bottom_at": "Γ", "least_direct_gap_eV": 2.2, "band_gap_with_spin_orbit_eV": 2.16}, "structure": {"cell": {"a": 7.876, "b": 24.719, "c": 7.865}, "sites": [["Ba", "8c", 0.0172, 0.0609, 0.1464], ["Ba", "8c", 0.0515, 0.7347, 0.7364], ["Ba", "8c", 0.1408, 0.5625, 0.8359], ["Ba", "8c", 0.1906, 0.149, 0.4661], ["Ga", "8c", 0.2025, 0.1712, 0.0154], ["O", "8c", 0.2613, 0.0266, 0.5219], ["N", "8c", 0.0714, 0.1275, 0.8609], ["N", "8c", 0.1415, 0.6316, 0.1508], ["N", "8c", 0.1874, 0.2471, 0.0094]], "relaxed_in": "r²SCAN", "starting_structure": "a measured one from the Crystallography Open Database"}, "ground_state": {"method": "r²SCAN", "program": "dft", "energy_above_hull_meV_per_atom": 50, "band_gap_eV": 1.55, "magnetic_order": "none"}, "notes_on_the_results": {"notes": ["The gap with spin–orbit coupling is HSE06's, less the 0.04 eV that the coupling takes from the gap in r²SCAN on this structure."]}, "run_times": {"this_property": ["HSE06 single point with band energies (72 atoms, 9 k-points, bands at 1 k-point): 92 s on 32 vCPUs (AMD EPYC).", "r²SCAN+SOC single point with band energies (72 atoms, 9 k-points, with a search for the band edges over many further k-points): 3.1 min on 16 vCPUs (AMD EPYC).", "Together these used 99 vCPU-minutes.", "Of these, the runs added for a study of the band edges with spin–orbit coupling (methods run: r²SCAN+SOC) used 50 vCPU-minutes.", "A calculation may also rest on runs that weren't added for it."]}}